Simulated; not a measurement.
{"formula": "KInGe2O6", "space_group": "C2/c", "property": "elastic stiffness", "method": {"name": "r²SCAN, from the stresses under strains of about 1% with the atoms relaxed, at 0 K", "program": "dft", "known_error": "In our tests of r²SCAN on semiconductors and insulators without moments, the bulk modulus was typically 6% from the measured one (167 crystals), and the shear modulus 4%, mostly too high (57)."}, "notes": ["The constants are the independent ones, in Voigt's notation, with x along a and y in the plane of a and b.", "The first three moduli are a polycrystal's, as Hill's means of Reuss's and Voigt's bounds, and they give the sound speeds and the Debye temperature. The hydrostatic bulk modulus is a single crystal's, in the limit of zero pressure. The minimum conductivity is Cahill's estimate of what vibrations alone would carry in the same solid fully disordered, at high temperature, and isn't the crystal's.", "An elastically stable crystal can still have unstable vibrations.", "The remaining notes are on the crystal's structure and ground state.", "The gap in r²SCAN is typically 20 to 30% too narrow, by our tests."], "structure": {"cell": {"a": 10.346, "b": 9.529, "c": 5.636, "beta": 105.03}, "sites": [["K", "4e", 0, 0.1886, 0.25], ["In", "4e", 0, 0.6029, 0.25], ["Ge", "8f", 0.2148, 0.0893, 0.7892], ["O", "8f", 0.1103, 0.4284, 0.1302], ["O", "8f", 0.1493, 0.016, 0.0225], ["O", "8f", 0.1515, 0.2551, 0.7145]], "relaxed_in": "r²SCAN", "starting_structure": "a calculated one from the Materials Project"}, "values": {"bulk_modulus_GPa": 96.5, "shear_modulus_GPa": 48.9, "young_modulus_GPa": 125, "poisson_ratio": 0.28, "elastically_stable": true, "elastic_constants_GPa": {"C11": 152, "C12": 77.7, "C13": 55.0, "C22": 150, "C23": 59.7, "C33": 183, "C44": 45.1, "C55": 44.7, "C66": 62.6, "C15": 4.3, "C25": -0.4, "C35": 7.7, "C46": -2.4}, "density_g_per_cm3": 4.89, "hydrostatic_bulk_modulus_GPa": 96.3, "bulk_modulus_bounds_GPa": [96.3, 96.7], "shear_modulus_bounds_GPa": [47.7, 50.0], "universal_anisotropy_index": 0.24, "bulk_over_shear_modulus": 1.97, "young_moduli_along_x_y_z_GPa": [108, 104, 153], "linear_compressibilities_along_x_y_z_per_TPa": [3.64, 3.47, 3.27], "longitudinal_sound_speed_km_per_s": 5.75, "transverse_sound_speed_km_per_s": 3.16, "mean_sound_speed_km_per_s": 3.52, "debye_temperature_K": 441, "minimum_lattice_thermal_conductivity_W_per_m_K": 1.2}, "ground_state": {"method": "r²SCAN", "program": "dft", "energy_above_hull_meV_per_atom": 0, "magnetic_order": "none"}, "run_times": {"this_property": ["r²SCAN relaxation in a fixed cell for the elastic constants, 9 runs (20 atoms, 75 k-points): from 9 s (1 step) to 25 s (6 steps) on 16 vCPUs (AMD EPYC), summing to 2.8 min."]}}